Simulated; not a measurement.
{"material": "amorphous Sr₀.₈Nb₀.₂O₁.₃ on 4H-SiC", "family": "amorphous insulators on GaN and silicon carbide", "design": {"channel": "4H-SiC", "host": "Sr", "guest": "Nb", "share": 0.2, "nitrogen": 0}, "what": "one periodic stack of amorphous Sr₀.₈Nb₀.₂O₁.₃ and 4H-SiC(0001), with two interfaces", "formula": "Nb8Sr32C120H24O64Si120", "method": "Quenched from the melt with the learned potential PET-MAD, and partly relaxed in r²SCAN with the channel's inner planes held. The barriers use this stack's line-up, HSE06 edges for the channel, and dielectric-dependent PBE0 edges for the vibrating glass. The channel is two mirrored halves, whose backs are capped with hydrogen and face each other across a gap.", "check_against_measurements": {"summary": "Barriers for holes were compared with 18 photoemission values from three groups, mostly of simple oxides on GaN. A change of insulator within one group's values was 0.63 eV off, against 1.03 eV for predicting no change, but among the metal oxides alone it was hardly better than predicting no change. Barriers for electrons failed the same check (1.6 eV off, no better than no change), and oxynitrides, the interface's own dipole and the other properties are unchecked.", "properties": {"barrier for holes": {"bar": "missed, with an error in a change of 0.63 eV, where 0.5 was allowed and predicting no change gives 1.03", "least_change_taken_as_resolved": "0.65 eV"}}, "failed": {"barrier for electrons": "an error in a change of 1.63 eV, against a bar of 0.50 and 1.60 for predicting no change"}}, "known_limit": "Against 12 measured cases on GaN and SiC, ten of this method's conduction edges were within about 0.8 eV, as often high as low. MgO's was about 3 eV too low, and that of an oxide of Al and Ti 1.5 eV too high. So a change in the barrier for electrons between insulators was no better than predicting none.", "caveats": ["By our own rule, a cell is partly crystallised if its cations' strongest Bragg peak is over half a perfect crystal's. Glassy ones have 0.15 to 0.4 of it, and some lie between.", "The hybrid's gaps of these glasses can miss those of real films by about 2 eV either way. Silica's is 9.9 eV against a measured 8.9 (Afanas'ev and Stesmans, 2000), and MgO's barriers on GaN are 2.3 eV for holes and 0.1 for electrons, against a measured 1.2 and 2.8 (Supardan and colleagues, 2019)."], "quench_ps": 13.8, "partly_crystallised": false, "strongest_bragg_peak_of_the_cations": 0.185, "barriers_ev": {"electrons": -0.707, "holes": 2.6}, "r2scan_gap_at_one_k_point_ev": 1.428, "largest_force_left_ev_angstrom": 0.188, "structure_from_learned_potential": {"lattice_angstrom": [[9.228, 5.328, 0.0], [-9.228, 5.328, 0.0], [0.0, 0.0, 49.226]], "sites_fractional": [["Si", 0.0019, 0.5008, 0.5483], ["Si", 0.1666, 0.833, 0.558], ["Si", 0.003, 0.0038, 0.5586], ["Si", 0.1723, 0.3382, 0.5565], ["Si", 0.3386, 0.6669, 0.5561], ["Si", 0.3397, 0.1731, 0.5583], ["Si", 0.5011, 0.5019, 0.5563], ["Si", 0.6674, 0.8371, 0.5584], ["Si", 0.4995, 0.0025, 0.5588], ["Si", 0.6711, 0.3361, 0.5584], ["Si", 0.834, 0.6703, 0.5579], ["Si", 0.8345, 0.1675, 0.5582], ["C", 0.1702, 0.6684, 0.5437], ["C", 0.3331, 0.001, 0.5449], ["C", 0.1696, 0.17, 0.5447], ["C", 0.3354, 0.5012, 0.5427], ["C", 0.501, 0.8367, 0.5443], ["C", 0.506, 0.3371, 0.5442], ["C", 0.668, 0.6698, 0.5444], ["C", 0.8361, 0.0027, 0.5448], ["C", 0.6683, 0.1684, 0.545], ["C", 0.8352, 0.5029, 0.5438], ["C", 0.0016, 0.8358, 0.5447], ["C", 0.0019, 0.3331, 0.5437], ["Si", 0.1682, 0.6682, 0.5048], ["Si", 0.3332, 0.0005, 0.5064], ["Si", 0.1673, 0.1668, 0.5062], ["Si", 0.3342, 0.5, 0.5051], ["Si", 0.5008, 0.8344, 0.5061], ["Si", 0.5008, 0.3334, 0.506], ["Si", 0.667, 0.6678, 0.5061], ["Si", 0.8334, 1.0, 0.5064], ["Si", 0.666, 0.1661, 0.5064], ["Si", 0.8323, 0.5003, 0.505], ["Si", 0.0002, 0.8346, 0.5063], ["Si", 0.0, 0.3319, 0.5048], ["C", 0.1667, 0.5, 0.4929], ["C", 0.3333, 0.8333, 0.4929], ["C", 0.1667, 1.0, 0.4929], ["C", 0.3333, 0.3333, 0.4929], ["C", 0.5, 0.6667, 0.4929], ["C", 0.5, 0.1667, 0.4929], ["C", 0.6667, 0.5, 0.4929], ["C", 0.8333, 0.8333, 0.4929], ["C", 0.6667, 1.0, 0.4929], ["C", 0.8333, 0.3333, 0.4929], ["C", 0.0, 0.6667, 0.4929], ["C", 0.0, 0.1667, 0.4929], ["Si", 0.1667, 0.5, 0.4544], ["Si", 0.3333, 0.8333, 0.4544], ["Si", 0.1667, 1.0, 0.4544], ["Si", 0.3333, 0.3333, 0.4544], ["Si", 0.5, 0.6667, 0.4544], ["Si", 0.5, 0.1667, 0.4544], ["Si", 0.6667, 0.5, 0.4544], ["Si", 0.8333, 0.8333, 0.4544], ["Si", 0.6667, 1.0, 0.4544], ["Si", 0.8333, 0.3333, 0.4544], ["Si", 0.0, 0.6667, 0.4544], ["Si", 0.0, 0.1667, 0.4544], ["C", 0.1667, 0.6667, 0.4416], ["C", 0.3333, 0.0, 0.4416], ["C", 0.1667, 0.1667, 0.4416], ["C", 0.3333, 0.5, 0.4416], ["C", 0.5, 0.8333, 0.4416], ["C", 0.5, 0.3333, 0.4416], ["C", 0.6667, 0.6667, 0.4416], ["C", 0.8333, 0.0, 0.4416], ["C", 0.6667, 0.1667, 0.4416], ["C", 0.8333, 0.5, 0.4416], ["C", 0.0, 0.8333, 0.4416], ["C", 0.0, 0.3333, 0.4416], ["Si", 0.1667, 0.6667, 0.4032], ["Si", 0.3333, 0.0, 0.4032], ["Si", 0.1667, 0.1667, 0.4032], ["Si", 0.3333, 0.5, 0.4032], ["Si", 0.5, 0.8333, 0.4032], ["Si", 0.5, 0.3333, 0.4032], ["Si", 0.6667, 0.6667, 0.4032], ["Si", 0.8333, 0.0, 0.4032], ["Si", 0.6667, 0.1667, 0.4032], ["Si", 0.8333, 0.5, 0.4032], ["Si", 0.0, 0.8333, 0.4032], ["Si", 0.0, 0.3333, 0.4032], ["C", 1.0, 0.5, 0.3906], ["C", 0.1667, 0.8333, 0.3906], ["C", 0.0, 0.0, 0.3906], ["C", 0.1667, 0.3333, 0.3906], ["C", 0.3333, 0.6667, 0.3906], ["C", 0.3333, 0.1667, 0.3906], ["C", 0.5, 0.5, 0.3906], ["C", 0.6667, 0.8333, 0.3906], ["C", 0.5, 1.0, 0.3906], ["C", 0.6667, 0.3333, 0.3906], ["C", 0.8333, 0.6667, 0.3906], ["C", 0.8333, 0.1667, 0.3906], ["Si", 1.0, 0.5, 0.3521], ["Si", 0.1667, 0.8333, 0.3521], ["Si", 0.0, 0.0, 0.3521], ["Si", 0.1667, 0.3333, 0.3521], ["Si", 0.3333, 0.6667, 0.3521], ["Si", 0.3333, 0.1667, 0.3521], ["Si", 0.5, 0.5, 0.3521], ["Si", 0.6667, 0.8333, 0.3521], ["Si", 0.5, 1.0, 0.3521], ["Si", 0.6667, 0.3333, 0.3521], ["Si", 0.8333, 0.6667, 0.3521], ["Si", 0.8333, 0.1667, 0.3521], ["C", 0.1667, 0.6667, 0.3393], ["C", 0.3333, 0.0, 0.3393], ["C", 0.1667, 0.1667, 0.3393], ["C", 0.3333, 0.5, 0.3393], ["C", 0.5, 0.8333, 0.3393], ["C", 0.5, 0.3333, 0.3393], ["C", 0.6667, 0.6667, 0.3393], ["C", 0.8333, 0.0, 0.3393], ["C", 0.6667, 0.1667, 0.3393], ["C", 0.8333, 0.5, 0.3393], ["C", 0.0, 0.8333, 0.3393], ["C", 0.0, 0.3333, 0.3393], ["H", 0.1667, 0.6667, 0.3176], ["H", 0.3333, 0.0, 0.3176], ["H", 0.1667, 0.1667, 0.3176], ["H", 0.3333, 0.5, 0.3176], ["H", 0.5, 0.8333, 0.3176], ["H", 0.5, 0.3333, 0.3176], ["H", 0.6667, 0.6667, 0.3176], ["H", 0.8333, 0.0, 0.3176], ["H", 0.6667, 0.1667, 0.3176], ["H", 0.8333, 0.5, 0.3176], ["H", 0.0, 0.8333, 0.3176], ["H", 0.0, 0.3333, 0.3176], ["Si", 0.9957, 0.4969, 0.9992], ["Si", 0.1673, 0.8348, 0.9986], ["Si", 0.0014, 0.9989, 0.0015], ["Si", 0.172, 0.344, 0.9995], ["Si", 0.3345, 0.6688, 0.9987], ["Si", 0.3301, 0.1706, 0.9995], ["Si", 0.5004, 0.5049, 0.9995], ["Si", 0.6676, 0.8328, 0.0002], ["Si", 0.5015, 0.003, 0.9997], ["Si", 0.6648, 0.3359, 0.0005], ["Si", 0.8329, 0.6679, 0.0007], ["Si", 0.8357, 0.1698, 0.9995], ["C", 0.1655, 0.6657, 0.0114], ["C", 0.3333, 0.0026, 0.0123], ["C", 0.1641, 0.1705, 0.0126], ["C", 0.3362, 0.5054, 0.0133], ["C", 0.5011, 0.8347, 0.0121], ["C", 0.4996, 0.3365, 0.0123], ["C", 0.6674, 0.6683, 0.0133], ["C", 0.8336, 0.0018, 0.0123], ["C", 0.6693, 0.1704, 0.0125], ["C", 0.8322, 0.501, 0.0128], ["C", 0.0008, 0.833, 0.0133], ["C", 0.0007, 0.3344, 0.0126], ["Si", 0.1666, 0.6664, 0.0504], ["Si", 0.3331, 0.0003, 0.0506], ["Si", 0.1663, 0.1675, 0.051], ["Si", 0.3338, 0.5011, 0.0511], ["Si", 0.4998, 0.833, 0.0508], ["Si", 0.4999, 0.3338, 0.0509], ["Si", 0.6664, 0.6668, 0.0513], ["Si", 0.8333, 0.0006, 0.0511], ["Si", 0.6672, 0.1675, 0.051], ["Si", 0.8332, 0.5001, 0.0511], ["Si", 0.0006, 0.8332, 0.0513], ["Si", 0.0002, 0.3335, 0.0509], ["C", 0.1667, 0.5, 0.0638], ["C", 0.3333, 0.8333, 0.0638], ["C", 0.1667, 1.0, 0.0638], ["C", 0.3333, 0.3333, 0.0638], ["C", 0.5, 0.6667, 0.0638], ["C", 0.5, 0.1667, 0.0638], ["C", 0.6667, 0.5, 0.0638], ["C", 0.8333, 0.8333, 0.0638], ["C", 0.6667, 1.0, 0.0638], ["C", 0.8333, 0.3333, 0.0638], ["C", 0.0, 0.6667, 0.0638], ["C", 0.0, 0.1667, 0.0638], ["Si", 0.1667, 0.5, 0.1023], ["Si", 0.3333, 0.8333, 0.1023], ["Si", 0.1667, 1.0, 0.1023], ["Si", 0.3333, 0.3333, 0.1023], ["Si", 0.5, 0.6667, 0.1023], ["Si", 0.5, 0.1667, 0.1023], ["Si", 0.6667, 0.5, 0.1023], ["Si", 0.8333, 0.8333, 0.1023], ["Si", 0.6667, 1.0, 0.1023], ["Si", 0.8333, 0.3333, 0.1023], ["Si", 0.0, 0.6667, 0.1023], ["Si", 0.0, 0.1667, 0.1023], ["C", 0.1667, 0.6667, 0.1151], ["C", 0.3333, 0.0, 0.1151], ["C", 0.1667, 0.1667, 0.1151], ["C", 0.3333, 0.5, 0.1151], ["C", 0.5, 0.8333, 0.1151], ["C", 0.5, 0.3333, 0.1151], ["C", 0.6667, 0.6667, 0.1151], ["C", 0.8333, 0.0, 0.1151], ["C", 0.6667, 0.1667, 0.1151], ["C", 0.8333, 0.5, 0.1151], ["C", 0.0, 0.8333, 0.1151], ["C", 0.0, 0.3333, 0.1151], ["Si", 0.1667, 0.6667, 0.1535], ["Si", 0.3333, 0.0, 0.1535], ["Si", 0.1667, 0.1667, 0.1535], ["Si", 0.3333, 0.5, 0.1535], ["Si", 0.5, 0.8333, 0.1535], ["Si", 0.5, 0.3333, 0.1535], ["Si", 0.6667, 0.6667, 0.1535], ["Si", 0.8333, 0.0, 0.1535], ["Si", 0.6667, 0.1667, 0.1535], ["Si", 0.8333, 0.5, 0.1535], ["Si", 0.0, 0.8333, 0.1535], ["Si", 0.0, 0.3333, 0.1535], ["C", 1.0, 0.5, 0.1661], ["C", 0.1667, 0.8333, 0.1661], ["C", 0.0, 0.0, 0.1661], ["C", 0.1667, 0.3333, 0.1661], ["C", 0.3333, 0.6667, 0.1661], ["C", 0.3333, 0.1667, 0.1661], ["C", 0.5, 0.5, 0.1661], ["C", 0.6667, 0.8333, 0.1661], ["C", 0.5, 1.0, 0.1661], ["C", 0.6667, 0.3333, 0.1661], ["C", 0.8333, 0.6667, 0.1661], ["C", 0.8333, 0.1667, 0.1661], ["Si", 1.0, 0.5, 0.2046], ["Si", 0.1667, 0.8333, 0.2046], ["Si", 0.0, 0.0, 0.2046], ["Si", 0.1667, 0.3333, 0.2046], ["Si", 0.3333, 0.6667, 0.2046], ["Si", 0.3333, 0.1667, 0.2046], ["Si", 0.5, 0.5, 0.2046], ["Si", 0.6667, 0.8333, 0.2046], ["Si", 0.5, 1.0, 0.2046], ["Si", 0.6667, 0.3333, 0.2046], ["Si", 0.8333, 0.6667, 0.2046], ["Si", 0.8333, 0.1667, 0.2046], ["C", 0.1667, 0.6667, 0.2174], ["C", 0.3333, 0.0, 0.2174], ["C", 0.1667, 0.1667, 0.2174], ["C", 0.3333, 0.5, 0.2174], ["C", 0.5, 0.8333, 0.2174], ["C", 0.5, 0.3333, 0.2174], ["C", 0.6667, 0.6667, 0.2174], ["C", 0.8333, 0.0, 0.2174], ["C", 0.6667, 0.1667, 0.2174], ["C", 0.8333, 0.5, 0.2174], ["C", 0.0, 0.8333, 0.2174], ["C", 0.0, 0.3333, 0.2174], ["H", 0.1667, 0.6667, 0.2391], ["H", 0.3333, 0.0, 0.2391], ["H", 0.1667, 0.1667, 0.2391], ["H", 0.3333, 0.5, 0.2391], ["H", 0.5, 0.8333, 0.2391], ["H", 0.5, 0.3333, 0.2391], ["H", 0.6667, 0.6667, 0.2391], ["H", 0.8333, 0.0, 0.2391], ["H", 0.6667, 0.1667, 0.2391], ["H", 0.8333, 0.5, 0.2391], ["H", 0.0, 0.8333, 0.2391], ["H", 0.0, 0.3333, 0.2391], ["Sr", 0.6967, 0.6446, 0.841], ["O", 0.8306, 0.6586, 0.5904], ["O", 0.6772, 0.0048, 0.6583], ["O", 0.1588, 0.81, 0.5906], ["O", 0.6496, 0.6661, 0.7896], ["Sr", 0.3705, 0.1383, 0.7462], ["O", 0.6075, 0.1267, 0.8413], ["O", 0.164, 0.8336, 0.966], ["O", 0.8596, 0.7358, 0.9147], ["O", 0.7874, 0.4422, 0.6963], ["Sr", 0.9809, 0.9395, 0.8813], ["O", 0.605, 0.3864, 0.7414], ["O", 0.8608, 0.2438, 0.7108], ["O", 0.562, 0.9075, 0.7952], ["Sr", 0.3613, 0.5457, 0.6784], ["O", 0.5194, 0.6685, 0.9168], ["O", 0.2389, 0.5743, 0.6372], ["O", 0.6419, 0.6114, 0.696], ["Sr", 0.6318, 0.4874, 0.9247], ["O", 0.3367, 0.5945, 0.7498], ["O", 0.8867, 0.7334, 0.739], ["O", 0.5105, 0.6202, 0.6366], ["Sr", 0.4928, 0.3299, 0.8216], ["O", 0.3403, 0.6687, 0.965], ["Sr", 0.3943, 0.0637, 0.8761], ["O", 0.838, 0.178, 0.9651], ["Sr", 0.019, 0.2017, 0.6254], ["Sr", 0.3434, 0.028, 0.9387], ["Sr", 0.8789, 0.0406, 0.6911], ["Sr", 0.3647, 0.6856, 0.8766], ["O", 0.4046, 0.9864, 0.7183], ["Sr", 0.3212, 0.3336, 0.8755], ["O", 0.5123, 0.0091, 0.9674], ["Sr", 0.4903, 0.8333, 0.6229], ["O", 0.2866, 0.3401, 0.6396], ["Sr", 0.1428, 0.9642, 0.8122], ["Nb", 0.0057, 0.9383, 0.7475], ["O", 0.6656, 0.8429, 0.5909], ["Nb", 0.4869, 0.0041, 0.8145], ["O", 0.1486, 0.891, 0.7628], ["Nb", 0.3597, 0.5308, 0.9382], ["O", 0.6503, 0.1747, 0.9184], ["O", 0.0227, 0.0097, 0.6557], ["Nb", 0.7899, 0.3023, 0.9428], ["O", 0.1898, 0.3748, 0.9669], ["Nb", 0.8418, 0.8384, 0.9442], ["O", 0.1761, 0.3569, 0.5896], ["Sr", 0.6106, 0.1218, 0.6926], ["Sr", 0.7887, 0.5473, 0.7752], ["O", 0.8273, 0.6757, 0.9674], ["O", 0.8716, 0.4406, 0.9154], ["O", 0.5006, 0.0068, 0.5917], ["O", 0.9686, 0.4734, 0.9665], ["Nb", 0.3339, 0.4993, 0.6155], ["Sr", 0.1256, 0.1809, 0.9375], ["Sr", 0.6241, 0.4688, 0.6253], ["Sr", 0.9269, 0.7044, 0.6883], ["O", 0.6691, 0.3411, 0.9659], ["O", 0.5698, 0.3826, 0.8745], ["Nb", 0.9651, 0.4007, 0.687], ["Sr", 0.4127, 0.6403, 0.7983], ["O", 0.3357, 0.6535, 0.5888], ["O", 0.3673, 0.3736, 0.9231], ["O", 0.358, 0.8604, 0.9041], ["Sr", 0.6884, 0.1809, 0.6216], ["O", 0.3284, 0.8609, 0.8329], ["O", 0.7597, 0.476, 0.8229], ["O", 0.1124, 0.0641, 0.7192], ["Sr", 0.0005, 0.5806, 0.6149], ["O", 0.0088, 0.0079, 0.5919], ["O", 0.6854, 0.8328, 0.9664], ["O", 0.0529, 0.0714, 0.7778], ["O", 0.3159, 0.1797, 0.9674], ["O", 0.853, 0.1856, 0.5907], ["O", 0.9928, 0.9782, 0.9676], ["Sr", 0.6178, 0.7009, 0.7412], ["O", 0.2049, 0.0776, 0.9016], ["Sr", 0.2433, 0.7583, 0.735], ["O", 0.2865, 0.1478, 0.8427], ["Sr", 0.8063, 0.9503, 0.7967], ["O", 0.3502, 0.1847, 0.5907], ["O", 0.9076, 0.3527, 0.6507], ["Sr", 0.1976, 0.0041, 0.6173], ["O", 0.6934, 0.3532, 0.591], ["O", 0.9042, 0.8832, 0.8349], ["O", 0.4342, 0.114, 0.793], ["Nb", 0.5976, 0.4217, 0.7034], ["Sr", 0.7682, 0.3583, 0.8656], ["O", 0.8674, 0.6415, 0.6442], ["Sr", 0.1754, 0.3412, 0.7362], ["O", 0.2187, 0.5143, 0.9122], ["Sr", 0.8213, 0.8229, 0.6232], ["O", 0.5227, 0.283, 0.6735], ["O", 0.4237, 0.545, 0.8418], ["O", 0.3848, 0.3617, 0.7114], ["O", 0.0915, 0.5968, 0.6981], ["O", 0.8237, 0.943, 0.7426], ["Sr", 0.5846, 0.9208, 0.9307], ["O", 0.1137, 0.3438, 0.6883], ["Sr", 0.108, 0.652, 0.9326], ["Sr", 0.255, 0.1789, 0.6775], ["O", 0.4825, 0.4981, 0.5892], ["O", 0.8613, 0.9859, 0.9202], ["O", 0.5026, 0.521, 0.9667]]}, "structure_after_r2scan": {"lattice_angstrom": [[9.228, 5.328, 0.0], [-9.228, 5.328, 0.0], [0.0, 0.0, 49.226]], "sites_fractional": [["Si", 0.0008, 0.498, 0.5474], ["Si", 0.1631, 0.828, 0.5578], ["Si", 0.0009, 0.999, 0.5583], ["Si", 0.1696, 0.3337, 0.5559], ["Si", 0.3357, 0.6622, 0.556], ["Si", 0.3384, 0.1701, 0.5584], ["Si", 0.4986, 0.4989, 0.5561], ["Si", 0.6659, 0.8339, 0.5583], ["Si", 0.4965, 0.998, 0.5588], ["Si", 0.6701, 0.3322, 0.5582], ["Si", 0.8317, 0.6664, 0.5572], ["Si", 0.8328, 0.1643, 0.5578], ["C", 0.1691, 0.6656, 0.5435], ["C", 0.3307, 0.9977, 0.5452], ["C", 0.168, 0.1663, 0.5448], ["C", 0.3331, 0.4976, 0.5426], ["C", 0.499, 0.833, 0.5446], ["C", 0.5048, 0.3345, 0.5445], ["C", 0.6658, 0.6668, 0.5443], ["C", 0.8344, 0.9996, 0.5448], ["C", 0.6659, 0.1644, 0.5451], ["C", 0.8338, 0.4994, 0.5436], ["C", 0.9994, 0.832, 0.5445], ["C", 0.0001, 0.3302, 0.5436], ["Si", 0.168, 0.6677, 0.5046], ["Si", 0.3326, 0.9999, 0.5065], ["Si", 0.1673, 0.1663, 0.5062], ["Si", 0.3339, 0.4995, 0.5051], ["Si", 0.5004, 0.8336, 0.5062], ["Si", 0.5007, 0.3329, 0.5061], ["Si", 0.6666, 0.6674, 0.5061], ["Si", 0.833, 0.9993, 0.5063], ["Si", 0.6654, 0.1653, 0.5064], ["Si", 0.8322, 0.4998, 0.5047], ["Si", 1.0, 0.8341, 0.5062], ["Si", 0.9997, 0.3316, 0.5045], ["C", 0.1667, 0.5, 0.4929], ["C", 0.3333, 0.8333, 0.4929], ["C", 0.1667, 1.0, 0.4929], ["C", 0.3333, 0.3333, 0.4929], ["C", 0.5, 0.6667, 0.4929], ["C", 0.5, 0.1667, 0.4929], ["C", 0.6667, 0.5, 0.4929], ["C", 0.8333, 0.8333, 0.4929], ["C", 0.6667, 1.0, 0.4929], ["C", 0.8333, 0.3333, 0.4929], ["C", 0.0, 0.6667, 0.4929], ["C", 0.0, 0.1667, 0.4929], ["Si", 0.1667, 0.5, 0.4544], ["Si", 0.3333, 0.8333, 0.4544], ["Si", 0.1667, 1.0, 0.4544], ["Si", 0.3333, 0.3333, 0.4544], ["Si", 0.5, 0.6667, 0.4544], ["Si", 0.5, 0.1667, 0.4544], ["Si", 0.6667, 0.5, 0.4544], ["Si", 0.8333, 0.8333, 0.4544], ["Si", 0.6667, 1.0, 0.4544], ["Si", 0.8333, 0.3333, 0.4544], ["Si", 0.0, 0.6667, 0.4544], ["Si", 0.0, 0.1667, 0.4544], ["C", 0.1667, 0.6667, 0.4416], ["C", 0.3333, 0.0, 0.4416], ["C", 0.1667, 0.1667, 0.4416], ["C", 0.3333, 0.5, 0.4416], ["C", 0.5, 0.8333, 0.4416], ["C", 0.5, 0.3333, 0.4416], ["C", 0.6667, 0.6667, 0.4416], ["C", 0.8333, 0.0, 0.4416], ["C", 0.6667, 0.1667, 0.4416], ["C", 0.8333, 0.5, 0.4416], ["C", 0.0, 0.8333, 0.4416], ["C", 0.0, 0.3333, 0.4416], ["Si", 0.1667, 0.6667, 0.4032], ["Si", 0.3333, 0.0, 0.4032], ["Si", 0.1667, 0.1667, 0.4032], ["Si", 0.3333, 0.5, 0.4032], ["Si", 0.5, 0.8333, 0.4032], ["Si", 0.5, 0.3333, 0.4032], ["Si", 0.6667, 0.6667, 0.4032], ["Si", 0.8333, 0.0, 0.4032], ["Si", 0.6667, 0.1667, 0.4032], ["Si", 0.8333, 0.5, 0.4032], ["Si", 0.0, 0.8333, 0.4032], ["Si", 0.0, 0.3333, 0.4032], ["C", 1.0, 0.5, 0.3906], ["C", 0.1667, 0.8333, 0.3906], ["C", 0.0, 0.0, 0.3906], ["C", 0.1667, 0.3333, 0.3906], ["C", 0.3333, 0.6667, 0.3906], ["C", 0.3333, 0.1667, 0.3906], ["C", 0.5, 0.5, 0.3906], ["C", 0.6667, 0.8333, 0.3906], ["C", 0.5, 1.0, 0.3906], ["C", 0.6667, 0.3333, 0.3906], ["C", 0.8333, 0.6667, 0.3906], ["C", 0.8333, 0.1667, 0.3906], ["Si", 1.0, 0.5, 0.3521], ["Si", 0.1667, 0.8333, 0.3521], ["Si", 0.0, 0.0, 0.3521], ["Si", 0.1667, 0.3333, 0.3521], ["Si", 0.3333, 0.6667, 0.3521], ["Si", 0.3333, 0.1667, 0.3521], ["Si", 0.5, 0.5, 0.3521], ["Si", 0.6667, 0.8333, 0.3521], ["Si", 0.5, 1.0, 0.3521], ["Si", 0.6667, 0.3333, 0.3521], ["Si", 0.8333, 0.6667, 0.3521], ["Si", 0.8333, 0.1667, 0.3521], ["C", 0.1667, 0.6667, 0.3393], ["C", 0.3333, 0.0, 0.3393], ["C", 0.1667, 0.1667, 0.3393], ["C", 0.3333, 0.5, 0.3393], ["C", 0.5, 0.8333, 0.3393], ["C", 0.5, 0.3333, 0.3393], ["C", 0.6667, 0.6667, 0.3393], ["C", 0.8333, 0.0, 0.3393], ["C", 0.6667, 0.1667, 0.3393], ["C", 0.8333, 0.5, 0.3393], ["C", 0.0, 0.8333, 0.3393], ["C", 0.0, 0.3333, 0.3393], ["H", 0.1667, 0.6667, 0.3176], ["H", 0.3333, 0.0, 0.3176], ["H", 0.1667, 0.1667, 0.3176], ["H", 0.3333, 0.5, 0.3176], ["H", 0.5, 0.8333, 0.3176], ["H", 0.5, 0.3333, 0.3176], ["H", 0.6667, 0.6667, 0.3176], ["H", 0.8333, 0.0, 0.3176], ["H", 0.6667, 0.1667, 0.3176], ["H", 0.8333, 0.5, 0.3176], ["H", 0.0, 0.8333, 0.3176], ["H", 0.0, 0.3333, 0.3176], ["Si", 0.9945, 0.4953, 0.9996], ["Si", 0.1659, 0.8335, 0.9989], ["Si", 0.9996, 0.997, 0.0016], ["Si", 0.1705, 0.3419, 0.9999], ["Si", 0.3331, 0.6674, 0.9989], ["Si", 0.3285, 0.1691, 0.9996], ["Si", 0.4993, 0.5031, 0.9999], ["Si", 0.6662, 0.8317, 0.0007], ["Si", 0.4999, 0.0021, 0.9997], ["Si", 0.6637, 0.334, 0.0007], ["Si", 0.8316, 0.6667, 0.0007], ["Si", 0.8351, 0.1683, 0.9999], ["C", 0.1643, 0.6646, 0.0114], ["C", 0.3322, 0.0015, 0.0123], ["C", 0.1626, 0.1688, 0.0126], ["C", 0.3352, 0.504, 0.0133], ["C", 0.4998, 0.8339, 0.012], ["C", 0.4986, 0.3349, 0.0123], ["C", 0.6662, 0.6671, 0.0133], ["C", 0.8325, 0.0002, 0.0123], ["C", 0.6683, 0.169, 0.0124], ["C", 0.831, 0.4999, 0.0126], ["C", 0.9997, 0.8317, 0.0132], ["C", 0.0, 0.3333, 0.0127], ["Si", 0.1663, 0.666, 0.0504], ["Si", 0.3329, 0.0001, 0.0506], ["Si", 0.1657, 0.167, 0.051], ["Si", 0.3337, 0.5009, 0.0512], ["Si", 0.4995, 0.8328, 0.0508], ["Si", 0.4998, 0.3335, 0.0509], ["Si", 0.6662, 0.6665, 0.0513], ["Si", 0.8331, 0.0003, 0.0512], ["Si", 0.667, 0.1672, 0.051], ["Si", 0.8329, 0.5, 0.0511], ["Si", 0.0003, 0.8328, 0.0513], ["Si", 0.0001, 0.3332, 0.051], ["C", 0.1667, 0.5, 0.0638], ["C", 0.3333, 0.8333, 0.0638], ["C", 0.1667, 1.0, 0.0638], ["C", 0.3333, 0.3333, 0.0638], ["C", 0.5, 0.6667, 0.0638], ["C", 0.5, 0.1667, 0.0638], ["C", 0.6667, 0.5, 0.0638], ["C", 0.8333, 0.8333, 0.0638], ["C", 0.6667, 1.0, 0.0638], ["C", 0.8333, 0.3333, 0.0638], ["C", 0.0, 0.6667, 0.0638], ["C", 0.0, 0.1667, 0.0638], ["Si", 0.1667, 0.5, 0.1023], ["Si", 0.3333, 0.8333, 0.1023], ["Si", 0.1667, 1.0, 0.1023], ["Si", 0.3333, 0.3333, 0.1023], ["Si", 0.5, 0.6667, 0.1023], ["Si", 0.5, 0.1667, 0.1023], ["Si", 0.6667, 0.5, 0.1023], ["Si", 0.8333, 0.8333, 0.1023], ["Si", 0.6667, 1.0, 0.1023], ["Si", 0.8333, 0.3333, 0.1023], ["Si", 0.0, 0.6667, 0.1023], ["Si", 0.0, 0.1667, 0.1023], ["C", 0.1667, 0.6667, 0.1151], ["C", 0.3333, 0.0, 0.1151], ["C", 0.1667, 0.1667, 0.1151], ["C", 0.3333, 0.5, 0.1151], ["C", 0.5, 0.8333, 0.1151], ["C", 0.5, 0.3333, 0.1151], ["C", 0.6667, 0.6667, 0.1151], ["C", 0.8333, 0.0, 0.1151], ["C", 0.6667, 0.1667, 0.1151], ["C", 0.8333, 0.5, 0.1151], ["C", 0.0, 0.8333, 0.1151], ["C", 0.0, 0.3333, 0.1151], ["Si", 0.1667, 0.6667, 0.1535], ["Si", 0.3333, 0.0, 0.1535], ["Si", 0.1667, 0.1667, 0.1535], ["Si", 0.3333, 0.5, 0.1535], ["Si", 0.5, 0.8333, 0.1535], ["Si", 0.5, 0.3333, 0.1535], ["Si", 0.6667, 0.6667, 0.1535], ["Si", 0.8333, 0.0, 0.1535], ["Si", 0.6667, 0.1667, 0.1535], ["Si", 0.8333, 0.5, 0.1535], ["Si", 0.0, 0.8333, 0.1535], ["Si", 0.0, 0.3333, 0.1535], ["C", 1.0, 0.5, 0.1661], ["C", 0.1667, 0.8333, 0.1661], ["C", 0.0, 0.0, 0.1661], ["C", 0.1667, 0.3333, 0.1661], ["C", 0.3333, 0.6667, 0.1661], ["C", 0.3333, 0.1667, 0.1661], ["C", 0.5, 0.5, 0.1661], ["C", 0.6667, 0.8333, 0.1661], ["C", 0.5, 1.0, 0.1661], ["C", 0.6667, 0.3333, 0.1661], ["C", 0.8333, 0.6667, 0.1661], ["C", 0.8333, 0.1667, 0.1661], ["Si", 1.0, 0.5, 0.2046], ["Si", 0.1667, 0.8333, 0.2046], ["Si", 0.0, 0.0, 0.2046], ["Si", 0.1667, 0.3333, 0.2046], ["Si", 0.3333, 0.6667, 0.2046], ["Si", 0.3333, 0.1667, 0.2046], ["Si", 0.5, 0.5, 0.2046], ["Si", 0.6667, 0.8333, 0.2046], ["Si", 0.5, 1.0, 0.2046], ["Si", 0.6667, 0.3333, 0.2046], ["Si", 0.8333, 0.6667, 0.2046], ["Si", 0.8333, 0.1667, 0.2046], ["C", 0.1667, 0.6667, 0.2174], ["C", 0.3333, 0.0, 0.2174], ["C", 0.1667, 0.1667, 0.2174], ["C", 0.3333, 0.5, 0.2174], ["C", 0.5, 0.8333, 0.2174], ["C", 0.5, 0.3333, 0.2174], ["C", 0.6667, 0.6667, 0.2174], ["C", 0.8333, 0.0, 0.2174], ["C", 0.6667, 0.1667, 0.2174], ["C", 0.8333, 0.5, 0.2174], ["C", 0.0, 0.8333, 0.2174], ["C", 0.0, 0.3333, 0.2174], ["H", 0.1667, 0.6667, 0.2391], ["H", 0.3333, 0.0, 0.2391], ["H", 0.1667, 0.1667, 0.2391], ["H", 0.3333, 0.5, 0.2391], ["H", 0.5, 0.8333, 0.2391], ["H", 0.5, 0.3333, 0.2391], ["H", 0.6667, 0.6667, 0.2391], ["H", 0.8333, 0.0, 0.2391], ["H", 0.6667, 0.1667, 0.2391], ["H", 0.8333, 0.5, 0.2391], ["H", 0.0, 0.8333, 0.2391], ["H", 0.0, 0.3333, 0.2391], ["Sr", 0.682, 0.6005, 0.845], ["O", 0.8255, 0.649, 0.5896], ["O", 0.6594, 0.9698, 0.6585], ["O", 0.1505, 0.7994, 0.5906], ["O", 0.6112, 0.5946, 0.7906], ["Sr", 0.3589, 0.0732, 0.7466], ["O", 0.5813, 0.0916, 0.844], ["O", 0.1622, 0.8318, 0.9661], ["O", 0.8443, 0.7291, 0.9144], ["O", 0.7562, 0.3724, 0.696], ["Sr", 0.9618, 0.9257, 0.8812], ["O", 0.5838, 0.332, 0.7423], ["O", 0.8398, 0.1773, 0.7109], ["O", 0.5392, 0.8564, 0.8009], ["Sr", 0.3346, 0.5167, 0.6777], ["O", 0.5098, 0.6632, 0.9176], ["O", 0.2284, 0.5603, 0.6373], ["O", 0.6321, 0.5593, 0.6972], ["Sr", 0.6282, 0.4822, 0.9276], ["O", 0.2918, 0.5272, 0.7551], ["O", 0.9079, 0.6725, 0.7415], ["O", 0.4981, 0.6037, 0.6372], ["Sr", 0.4895, 0.2939, 0.8223], ["O", 0.3372, 0.665, 0.9651], ["Sr", 0.3674, 0.0402, 0.8761], ["O", 0.8396, 0.1745, 0.9654], ["Sr", 0.0117, 0.1823, 0.6242], ["Sr", 0.3373, 0.0261, 0.9394], ["Sr", 0.8419, 0.9687, 0.6899], ["Sr", 0.3601, 0.674, 0.8792], ["O", 0.3895, 0.9041, 0.7225], ["Sr", 0.3119, 0.3178, 0.8765], ["O", 0.5086, 0.0088, 0.9672], ["Sr", 0.4828, 0.8193, 0.6223], ["O", 0.2786, 0.3256, 0.6394], ["Sr", 0.1232, 0.9359, 0.8132], ["Nb", 0.9875, 0.8796, 0.7475], ["O", 0.6633, 0.8378, 0.591], ["Nb", 0.467, 0.9647, 0.8172], ["O", 0.1447, 0.8632, 0.7657], ["Nb", 0.3529, 0.5214, 0.9394], ["O", 0.663, 0.1728, 0.9179], ["O", 0.0066, 0.9857, 0.6543], ["Nb", 0.7945, 0.3018, 0.9439], ["O", 0.1873, 0.3712, 0.967], ["Nb", 0.8361, 0.8352, 0.9447], ["O", 0.1698, 0.3471, 0.5894], ["Sr", 0.5838, 0.0623, 0.6947], ["Sr", 0.7668, 0.4918, 0.7769], ["O", 0.8249, 0.6727, 0.9671], ["O", 0.8717, 0.4394, 0.9158], ["O", 0.4937, 0.9983, 0.5919], ["O", 0.966, 0.4689, 0.9667], ["Nb", 0.3233, 0.4875, 0.6151], ["Sr", 0.1166, 0.1763, 0.9377], ["Sr", 0.6019, 0.4451, 0.6239], ["Sr", 0.8994, 0.6385, 0.6892], ["O", 0.667, 0.3362, 0.9657], ["O", 0.5536, 0.3535, 0.8738], ["Nb", 0.9403, 0.342, 0.6881], ["Sr", 0.3855, 0.5918, 0.8022], ["O", 0.3274, 0.6429, 0.5889], ["O", 0.3646, 0.3666, 0.9235], ["O", 0.3451, 0.8505, 0.9052], ["Sr", 0.6817, 0.1654, 0.6211], ["O", 0.2986, 0.836, 0.8348], ["O", 0.7535, 0.4385, 0.8246], ["O", 0.0876, 0.002, 0.7184], ["Sr", 0.9797, 0.5612, 0.6128], ["O", 0.0057, 0.9979, 0.5916], ["O", 0.6815, 0.83, 0.9665], ["O", 0.0162, 0.0179, 0.776], ["O", 0.3126, 0.1783, 0.9675], ["O", 0.8508, 0.1816, 0.5905], ["O", 0.9893, 0.9753, 0.9675], ["Sr", 0.5545, 0.6074, 0.7427], ["O", 0.1876, 0.0654, 0.9015], ["Sr", 0.197, 0.6907, 0.7393], ["O", 0.2649, 0.131, 0.8415], ["Sr", 0.7708, 0.8756, 0.7948], ["O", 0.3504, 0.1821, 0.5909], ["O", 0.8989, 0.3146, 0.6513], ["Sr", 0.1975, 0.9962, 0.6168], ["O", 0.6942, 0.3461, 0.5911], ["O", 0.881, 0.8397, 0.8347], ["O", 0.4303, 0.0787, 0.7937], ["Nb", 0.5714, 0.3651, 0.7047], ["Sr", 0.7506, 0.3196, 0.8707], ["O", 0.8438, 0.6058, 0.6442], ["Sr", 0.1452, 0.281, 0.7379], ["O", 0.2101, 0.5002, 0.913], ["Sr", 0.8124, 0.8021, 0.6224], ["O", 0.4776, 0.2114, 0.6782], ["O", 0.4178, 0.5323, 0.8461], ["O", 0.3696, 0.3351, 0.7138], ["O", 0.0618, 0.5353, 0.7], ["O", 0.7896, 0.845, 0.742], ["Sr", 0.5784, 0.9165, 0.9316], ["O", 0.0988, 0.2994, 0.6892], ["Sr", 0.1081, 0.6496, 0.9333], ["Sr", 0.2233, 0.1553, 0.6782], ["O", 0.4772, 0.4943, 0.589], ["O", 0.8545, 0.9816, 0.9201], ["O", 0.4998, 0.5167, 0.9669]]}, "definitions": "The barrier for holes is the channel's valence edge less the insulator's, and that for electrons is the insulator's conduction edge less the channel's. By our own rule, the glass's valence edge passes over one filled level for every 20 anions, which in oxides usually puts it 0.2 to 0.7 eV under the highest, and with nitrogen can put it further. Its conduction edge passes over up to as many empty levels that are spread over fewer than ten atoms.", "run_times": ["r²SCAN and HSE06 on the channel's crystal (8 atoms): 8 s on 16 vCPUs (Intel Xeon).", "melt, quench and vibrations of the glass with PET-MAD, 6 runs (92 atoms): 644 to 1,434 s each on 4 vCPUs (AMD EPYC, Intel Xeon).", "r²SCAN relaxation of the glass in the DFT code, 6 runs (92 atoms): 172 to 766 s each on 16 vCPUs (AMD EPYC, Intel Xeon).", "levels of the glass in the DFT code, once with HSE06 and twice with dielectric-dependent PBE0, 6 runs (92 atoms): 350 to 508 s each on 16 vCPUs (AMD EPYC, Intel Xeon).", "melt and quench of the insulator on the channel with PET-MAD, 10 runs (272 atoms): 1,213 to 1,842 s each on 16 vCPUs (AMD EPYC).", "r²SCAN relaxation of the stack in the DFT code, 10 runs (368 atoms): 256 to 598 s each on 16 vCPUs (AMD EPYC, Intel Xeon)."]}